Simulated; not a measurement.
{"material": "amorphous Ge₀.₆Zr₀.₄O₂ on GaN", "family": "amorphous insulators on GaN and silicon carbide", "design": {"channel": "GaN", "host": "Ge", "guest": "Zr", "share": 0.4, "nitrogen": 0}, "what": "one cell of amorphous Ge₀.₆Zr₀.₄O₂", "formula": "Zr14Ge21O70", "method": "Quenched from the melt with the learned potential PET-MAD, which also gave the vibrations, and relaxed with its cell in r²SCAN (our DFT code). The gap with vibrations is from one snapshot, so its difference from the gap at rest is noisy. A gap is at Γ. It passes over one filled level for every 20 anions, and up to as many empty ones that are spread over fewer than ten atoms. The optical permittivity is from r²SCAN in VASP.", "check_against_measurements": {"summary": "Barriers for holes were compared with 18 photoemission values from three groups, mostly of simple oxides on GaN. A change of insulator within one group's values was 0.63 eV off, against 1.03 eV for predicting no change, but among the metal oxides alone it was hardly better than predicting no change. Barriers for electrons failed the same check (1.6 eV off, no better than no change), and oxynitrides, the interface's own dipole and the other properties are unchecked.", "properties": {"barrier for holes": {"bar": "missed, with an error in a change of 0.63 eV, where 0.5 was allowed and predicting no change gives 1.03", "least_change_taken_as_resolved": "0.65 eV"}}, "failed": {"barrier for electrons": "an error in a change of 1.63 eV, against a bar of 0.50 and 1.60 for predicting no change"}}, "known_limit": "Against 12 measured cases on GaN and SiC, ten of this method's conduction edges were within about 0.8 eV, as often high as low. MgO's was about 3 eV too low, and that of an oxide of Al and Ti 1.5 eV too high. So a change in the barrier for electrons between insulators was no better than predicting none.", "caveats": ["By our own rule, a cell is partly crystallised if its cations' strongest Bragg peak is over half a perfect crystal's. Glassy ones have 0.15 to 0.4 of it, and some lie between.", "The hybrid's gaps of these glasses can miss those of real films by about 2 eV either way. Silica's is 9.9 eV against a measured 8.9 (Afanas'ev and Stesmans, 2000), and MgO's barriers on GaN are 2.3 eV for holes and 0.1 for electrons, against a measured 1.2 and 2.8 (Supardan and colleagues, 2019)."], "quench_ps": 13.8, "partly_crystallised": false, "density_g_cm3": 4.164, "optical_permittivity_zz": 3.268, "gap_ev": {"r2scan": 4.15, "hse06": 5.299, "dielectric_dependent_pbe0": 6.624, "dielectric_dependent_pbe0_with_vibrations": 6.306}, "cations": {"Ge": {"anions_around": 4.143, "median_bond_angstrom": 1.751}, "Zr": {"anions_around": 5.786, "median_bond_angstrom": 2.108}}, "largest_force_left_ev_angstrom": 0.034, "structure_from_learned_potential": {"lattice_angstrom": [[11.64, 0.0, 0.0], [0.0, 11.64, 0.0], [0.0, 0.0, 11.64]], "sites_fractional": [["O", 0.8545, 0.7622, 0.1693], ["Ge", 0.2247, 0.4573, 0.2741], ["Zr", 0.4202, 0.9717, 0.1869], ["O", 0.6783, 0.5847, 0.3178], ["Ge", 0.8425, 0.7328, 0.6294], ["Ge", 0.9598, 0.3973, 0.9321], ["O", 0.2062, 0.199, 0.9769], ["O", 0.5911, 0.9392, 0.5777], ["O", 0.0191, 0.9349, 0.1641], ["O", 0.3938, 0.4775, 0.5053], ["O", 0.6866, 0.4266, 0.7865], ["O", 0.8822, 0.6462, 0.9641], ["O", 0.9752, 0.2717, 0.8506], ["Zr", 0.3377, 0.2576, 0.8426], ["O", 0.7073, 0.1318, 0.3564], ["Zr", 0.9106, 0.8621, 0.2976], ["Ge", 0.4797, 0.901, 0.6724], ["Zr", 0.0725, 0.117, 0.8878], ["Ge", 0.4349, 0.5306, 0.7744], ["Ge", 0.2643, 0.0869, 0.631], ["O", 0.7782, 0.7501, 0.7639], ["O", 0.2165, 0.385, 0.4077], ["O", 0.69, 0.8048, 0.9769], ["O", 0.8504, 0.1325, 0.5665], ["O", 0.8878, 0.3721, 0.66], ["Ge", 0.6045, 0.1592, 0.8809], ["Zr", 0.8621, 0.2143, 0.7187], ["O", 0.3672, 0.3429, 0.9904], ["O", 0.5079, 0.6673, 0.1665], ["Zr", 0.5686, 0.2388, 0.185], ["O", 0.581, 0.0637, 0.1812], ["O", 0.5241, 0.8618, 0.8092], ["O", 0.7542, 0.2231, 0.131], ["O", 0.3836, 0.3894, 0.7516], ["O", 0.0205, 0.3757, 0.0663], ["Zr", 0.8222, 0.5319, 0.4009], ["O", 0.9411, 0.0132, 0.3985], ["Ge", 0.608, 0.5597, 0.1904], ["Zr", 0.8786, 0.3522, 0.1656], ["O", 0.1397, 0.7776, 0.0773], ["O", 0.3522, 0.9766, 0.6814], ["O", 0.8179, 0.4065, 0.9914], ["O", 0.4593, 0.6905, 0.4037], ["Zr", 0.4371, 0.3172, 0.4889], ["Ge", 0.1757, 0.8542, 0.2063], ["O", 0.7291, 0.718, 0.5323], ["O", 0.0192, 0.2543, 0.4706], ["O", 0.0918, 0.8006, 0.3233], ["O", 0.9295, 0.8501, 0.5987], ["Ge", 0.5779, 0.8989, 0.943], ["O", 0.832, 0.3587, 0.3411], ["O", 0.5065, 0.5362, 0.905], ["O", 0.6951, 0.5879, 0.0679], ["O", 0.7385, 0.4873, 0.5382], ["O", 0.4657, 0.1486, 0.8264], ["Ge", 0.8178, 0.7712, 0.9053], ["O", 0.5757, 0.3243, 0.5861], ["Ge", 0.0432, 0.8812, 0.0206], ["Zr", 0.871, 0.187, 0.398], ["O", 0.7986, 0.9859, 0.1926], ["O", 0.6466, 0.0327, 0.9478], ["O", 0.9357, 0.6134, 0.6301], ["Ge", 0.2916, 0.2587, 0.0883], ["O", 0.357, 0.5252, 0.2569], ["O", 0.1278, 0.5711, 0.256], ["O", 0.3986, 0.1638, 0.1436], ["O", 0.9265, 0.6907, 0.3869], ["O", 0.34, 0.191, 0.5558], ["O", 0.7125, 0.1838, 0.7835], ["O", 0.5927, 0.2727, 0.9808], ["Ge", 0.8378, 0.6315, 0.1065], ["Zr", 0.594, 0.8069, 0.4652], ["Ge", 0.0763, 0.6463, 0.3814], ["O", 0.7367, 0.8792, 0.3668], ["O", 0.979, 0.0797, 0.7392], ["O", 0.1296, 0.9673, 0.9355], ["O", 0.3264, 0.6186, 0.7232], ["O", 0.4672, 0.8992, 0.0439], ["O", 0.1121, 0.4341, 0.6271], ["O", 0.943, 0.1908, 0.2287], ["O", 0.9368, 0.1011, 0.0026], ["O", 0.1956, 0.6527, 0.4758], ["O", 0.2479, 0.987, 0.2012], ["Ge", 0.0874, 0.3838, 0.4859], ["Ge", 0.6408, 0.4473, 0.6432], ["Ge", 0.8601, 0.1067, 0.1279], ["Zr", 0.9817, 0.0067, 0.5725], ["O", 0.0054, 0.4999, 0.4296], ["O", 0.9277, 0.8699, 0.9249], ["O", 0.2123, 0.1577, 0.7582], ["O", 0.8772, 0.5258, 0.2049], ["O", 0.1497, 0.023, 0.5625], ["O", 0.5295, 0.9211, 0.3264], ["Ge", 0.9827, 0.4838, 0.6899], ["Ge", 0.3981, 0.6701, 0.268], ["O", 0.4984, 0.2828, 0.3311], ["O", 0.215, 0.3349, 0.1893], ["Ge", 0.6696, 0.9992, 0.2934], ["O", 0.0069, 0.5034, 0.8373], ["Zr", 0.35, 0.6327, 0.5516], ["Zr", 0.6416, 0.4399, 0.9514], ["O", 0.4534, 0.7765, 0.5901], ["O", 0.5391, 0.5587, 0.6645], ["O", 0.5916, 0.4165, 0.1454], ["O", 0.3228, 0.795, 0.2349]]}, "structure_after_r2scan": {"lattice_angstrom": [[11.336, 0.067, 0.077], [0.067, 11.72, -0.038], [0.077, -0.038, 11.773]], "sites_fractional": [["O", 0.8462, 0.7552, 0.1745], ["Ge", 0.2341, 0.4606, 0.2747], ["Zr", 0.4175, 0.9748, 0.1937], ["O", 0.6722, 0.5624, 0.3136], ["Ge", 0.8441, 0.7288, 0.6309], ["Ge", 0.9615, 0.392, 0.9278], ["O", 0.1975, 0.2008, 0.9731], ["O", 0.5917, 0.9433, 0.5879], ["O", 0.017, 0.9281, 0.1603], ["O", 0.3964, 0.4852, 0.5084], ["O", 0.6838, 0.4215, 0.7821], ["O", 0.8884, 0.6437, 0.9669], ["O", 0.9711, 0.2657, 0.848], ["Zr", 0.3308, 0.2639, 0.8385], ["O", 0.7143, 0.1287, 0.3668], ["Zr", 0.9064, 0.858, 0.2968], ["Ge", 0.4769, 0.9051, 0.6815], ["Zr", 0.0685, 0.1103, 0.8842], ["Ge", 0.4324, 0.5354, 0.7766], ["Ge", 0.2635, 0.0944, 0.6298], ["O", 0.7812, 0.7434, 0.7672], ["O", 0.2297, 0.384, 0.4048], ["O", 0.6918, 0.8055, 0.978], ["O", 0.8577, 0.1338, 0.5623], ["O", 0.8917, 0.3713, 0.6587], ["Ge", 0.6013, 0.1575, 0.8785], ["Zr", 0.8612, 0.2138, 0.7136], ["O", 0.3594, 0.3465, 0.986], ["O", 0.5131, 0.6765, 0.1733], ["Zr", 0.5581, 0.2428, 0.1752], ["O", 0.576, 0.0703, 0.193], ["O", 0.5167, 0.8637, 0.817], ["O", 0.7501, 0.2222, 0.1332], ["O", 0.3861, 0.3939, 0.7531], ["O", 0.0255, 0.3685, 0.0588], ["Zr", 0.8223, 0.5225, 0.3941], ["O", 0.9463, 0.0082, 0.3975], ["Ge", 0.6008, 0.5551, 0.1859], ["Zr", 0.8826, 0.3468, 0.1612], ["O", 0.1511, 0.777, 0.0775], ["O", 0.3503, 0.9871, 0.6879], ["O", 0.8174, 0.403, 0.9894], ["O", 0.4607, 0.6968, 0.4111], ["Zr", 0.4338, 0.3245, 0.4829], ["Ge", 0.1734, 0.8551, 0.2076], ["O", 0.7243, 0.7222, 0.5401], ["O", 0.0302, 0.2533, 0.4655], ["O", 0.0878, 0.7982, 0.3223], ["O", 0.9318, 0.8449, 0.5983], ["Ge", 0.5762, 0.8996, 0.9474], ["O", 0.8399, 0.3536, 0.3362], ["O", 0.5039, 0.5414, 0.9058], ["O", 0.6942, 0.583, 0.0664], ["O", 0.7437, 0.4919, 0.5384], ["O", 0.4591, 0.1506, 0.8264], ["Ge", 0.822, 0.7663, 0.906], ["O", 0.5763, 0.3299, 0.5777], ["Ge", 0.0514, 0.8769, 0.0177], ["Zr", 0.8811, 0.1824, 0.3941], ["O", 0.7941, 0.9847, 0.1952], ["O", 0.6425, 0.0341, 0.9501], ["O", 0.9447, 0.6133, 0.6337], ["Ge", 0.2822, 0.2617, 0.082], ["O", 0.369, 0.53, 0.2615], ["O", 0.1356, 0.5749, 0.2589], ["O", 0.3915, 0.167, 0.1361], ["O", 0.9212, 0.685, 0.3877], ["O", 0.338, 0.1989, 0.5552], ["O", 0.7085, 0.176, 0.7767], ["O", 0.5928, 0.2719, 0.9757], ["Ge", 0.8384, 0.627, 0.1066], ["Zr", 0.5919, 0.8147, 0.4737], ["Ge", 0.0756, 0.6457, 0.3834], ["O", 0.736, 0.8809, 0.3719], ["O", 0.9762, 0.0744, 0.7366], ["O", 0.1372, 0.9664, 0.9358], ["O", 0.3195, 0.6212, 0.7265], ["O", 0.4669, 0.9008, 0.0525], ["O", 0.1215, 0.432, 0.6229], ["O", 0.9468, 0.1843, 0.222], ["O", 0.9304, 0.0958, 0.9998], ["O", 0.193, 0.6566, 0.4787], ["O", 0.2419, 0.9895, 0.2059], ["Ge", 0.0958, 0.3823, 0.4837], ["Ge", 0.6403, 0.4496, 0.6402], ["Ge", 0.8566, 0.1027, 0.1272], ["Zr", 0.9825, 0.0008, 0.5707], ["O", 0.0106, 0.4965, 0.4281], ["O", 0.9351, 0.8634, 0.9225], ["O", 0.2048, 0.1641, 0.7548], ["O", 0.883, 0.5198, 0.1992], ["O", 0.1537, 0.0242, 0.5587], ["O", 0.5252, 0.9282, 0.3358], ["Ge", 0.9882, 0.4816, 0.6881], ["Ge", 0.4018, 0.6768, 0.2765], ["O", 0.4958, 0.2897, 0.3245], ["O", 0.2148, 0.3423, 0.1882], ["Ge", 0.6671, 0.0034, 0.3014], ["O", 0.0147, 0.4949, 0.8346], ["Zr", 0.3484, 0.6378, 0.5579], ["Zr", 0.6389, 0.4387, 0.9464], ["O", 0.4466, 0.7844, 0.5973], ["O", 0.54, 0.564, 0.6672], ["O", 0.5767, 0.4174, 0.1335], ["O", 0.3229, 0.7999, 0.2443]]}, "run_times": ["r²SCAN and HSE06 on the channel's crystal in our DFT code (4 atoms): 11 s on 16 vCPUs (Intel Xeon).", "melt, quench and vibrations of the glass with PET-MAD, 6 runs (105 atoms): 1,312 to 3,438 s each on 4 vCPUs (AMD EPYC, Intel Xeon).", "r²SCAN relaxation of the glass in our DFT code, 6 runs (105 atoms): 125 to 722 s each on 16 vCPUs (AMD EPYC, Intel Xeon).", "levels of the glass in our DFT code, once with HSE06 and twice with dielectric-dependent PBE0, 6 runs (105 atoms): 249 to 643 s each on 16 vCPUs (AMD EPYC, Intel Xeon).", "melt and quench of the insulator on the channel with PET-MAD, 10 runs (291 atoms): 781 to 3,903 s each on 16 vCPUs (AMD EPYC, Intel Xeon).", "r²SCAN relaxation of the stack in our DFT code, 10 runs (381 atoms): 329 to 921 s each on 16 vCPUs (AMD EPYC, Intel Xeon)."]}